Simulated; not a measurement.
{"formula": "K2Tl2OsO6", "space_group": "C2/m", "property": "Mössbauer parameters", "of": {"nucleus": "189Os"}, "method": {"name": "r²SCAN", "program": "dft", "known_error": "These runs use's own PAW data, which differ from the ground state's."}, "notes": ["The parameters are for atoms at rest. Velocities are for the γ ray of 36.2 keV. The coupling is eQVzz, for the ground level's tabulated quadrupole moment Q of +860 mb (Stone, IAEA, INDC(NDS)-0833, 2021).", "The isomer shift is against a source of ¹⁸⁹Ir, from the density at the nucleus by a straight line that is fitted to the measured shifts of 5 sites. So few sites, none of them in an alloy, make the known error itself unsure, and three of them are complex ions, which we calculated in salts of our own choice. We haven't compared this nucleus's calculated couplings with measured ones.", "Spin–orbit coupling is left out, which can move the gradients at and beside Tl and Os. In our tests it moved some heavy elements' by next to nothing, and Bi's in Bi₂Se₃ by over half."], "values": {"sites": {"Os": {"isomer_shift_mm_per_s": -2.39, "quadrupole_coupling_mm_per_s": 14.02, "Vzz_1e21_V_per_m2": 19.7, "asymmetry": 0.37, "Vzz_axis": "towards a neighbouring O"}}}, "structure": {"cell": {"a": 6.536, "b": 10.741, "c": 6.057, "beta": 105.24}, "sites": [["K", "4g", 0, 0.3446, 0], ["Tl", "4h", 0, 0.1624, 0.5], ["Os", "2a", 0, 0, 0], ["O", "4i", 0.1673, 0, 0.7818], ["O", "8j", 0.1699, 0.1217, 0.1689]], "relaxed_in": "r²SCAN", "starting_structure": "a calculated one from the Alexandria database"}, "ground_state": {"method": "r²SCAN", "program": "dft", "energy_above_hull_meV_per_atom": 36, "magnetic_order": "none"}, "notes_on_the_results": {"notes": ["By Löwdin's projections in the DFT code, Os's d orbitals hold 5.43 electrons, and dxy + dx²−y² − (dxz + dyz)/2 − dz² is −0.10, with z along the axis of Vzz. These counts move charge from anions to cations, so they compare only between sites with like neighbours, and to about 0.03 electron. A positive imbalance makes Vzz more positive, but uneven p orbitals, which aren't counted, often outweigh it.", "The remaining notes are on the crystal's structure and ground state.", "At its size, the gap in r²SCAN is typically 20 to 40% too narrow, by our tests, and can be under half the real one."]}, "run_times": {"this_property": ["r²SCAN single point with electric field gradients (11 atoms, 192 k-points): 16 s on 4 vCPUs (Intel Xeon).", "r²SCAN single point (11 atoms, 192 k-points): 48 s on 4 vCPUs (Intel Xeon).", "Together these used 4.3 vCPU-minutes."]}}